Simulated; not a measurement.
{"formula": "FeGe", "space_group": "P2_12_12_1", "property": "the elastic constants, and the bulk, shear and Young's moduli, in a hybrid", "method": {"name": "small strains in a hybrid, starting from the crystal as relaxed in B3LYP", "program": "dft", "run_in": "B3LYP", "in_general": "The crystal is strained slightly along each independent direction, in the hybrid that relaxed it and its own magnetic order. Each cell's atoms are relaxed on a coarse k-mesh, and r²SCAN's change of stress on a fine one corrects for that, except in a magnetic or correlated insulator, or where a strain nearly closes r²SCAN's gap. The moduli are Hill's means at 0 K. The DFT code relaxes the crystal and each strained cell's atoms, and gives the stresses. Our own scripts combine them and fit the constants.", "caveats": ["Those differ slightly, which adds to the error of any difference between the runs, and can by itself fail a check."]}, "caution": "Some of these results are doubtful; see the notes after them.", "values": {"bulk_modulus_in_GPa": null, "shear_modulus_in_GPa": null, "Young's_modulus_in_GPa": null}, "structure": {"cell": {"a": 4.799, "b": 4.879, "c": 4.969}, "sites": [["Fe", "4a", 0.1159, 0.1361, 0.1004], ["Ge", "4a", 0.0855, 0.6126, 0.9173]], "relaxed_in": "B3LYP", "starting_structure": "a measured one from the Crystallography Open Database"}, "notes_on_the_results": {"notes": ["There are no reliable elastic constants in B3LYP. A strained cell lies 0.9 meV per atom higher than it would if its stress were linear in the strain, so the stresses give no reliable elastic constants. That can happen where a strain lets an open shell's orbitals or spins settle into another state, or where the crystal is near an instability.", "A linear fit to the stresses all the same gives, in GPa, C₁₁ = 111, C₁₂ = 78.1, C₁₃ = 65.5, C₂₂ = 126, C₂₃ = 53.8, C₃₃ = 125, C₄₄ = 42.6, C₅₅ = 47.3, C₆₆ = 29.6 (atoms relaxed under strains of about 2%, x along a and y in the plane of a and b, averaged over magnetic domains). Hill's mean of those gives a bulk modulus of 84.0 GPa and a shear modulus of 33.0 GPa. These numbers may be far off, and don't count as results."]}, "run_times": {"this_calculation": ["r²SCAN relaxation in a fixed cell for the elastic constants, 9 runs (8 atoms, 2,028 k-points, spin-polarised): from 5.6 min (4 steps) to 26 min (6 steps) on 16 vCPUs, summing to 2.1 h.", "B3LYP relaxation in a fixed cell for the elastic constants, 9 runs (8 atoms, 90 k-points, spin-polarised): from 6.2 min (3 steps) to 46 min (7 steps) on 16 vCPUs, summing to 2.5 h.", "r²SCAN single point for the elastic constants, 17 runs (8 atoms, spin-polarised): from 18 s to 33 s (both of those: 108 k-points) on 4 vCPUs (AMD EPYC), summing to 6.9 min.", "r²SCAN single point for the elastic constants, 9 runs (8 atoms, 2,028 k-points, spin-polarised): 2.6 to 7.9 min each on 16 vCPUs, summing to 39 min.", "B3LYP single point for the elastic constants, 8 runs (8 atoms, 108 k-points, spin-polarised): 2.9 to 16 min each on 16 vCPUs, summing to 52 min.", "Together these used 99 vCPU-hours."]}}